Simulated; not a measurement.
{"formula": "HfZr3C2Te2", "space_group": "P3m1", "property": "plasma frequency and Fermi velocity", "method": {"name": "r²SCAN", "program": "The DFT code and BoltzTraP2 26.3.1", "known_error": "In our tests on 28 metals, its plasma frequencies missed the measured ones by 13% in the median and were mostly too high, most of all in the magnets Fe and FeSn, at 1.7 and 2.6 times the measured."}, "notes": ["BoltzTraP2 interpolated the bands from 3366 irreducible k-points. The sums over the Fermi surface are at 300 K, without spin–orbit coupling. The plasma frequency is Drude's, unscreened. All electrons are taken to have one mean free path λ, which isn't calculated. Correlations that make electrons heavier are left out."], "structure": {"cell": {"a": 3.551, "c": 13.237}, "sites": [["Hf", "1a", 0, 0, 0], ["Zr", "1a", 0, 0, 0.3227], ["Zr", "1b", "1/3", "2/3", 0.5003], ["Zr", "1b", "1/3", "2/3", 0.8245], ["C", "1c", "2/3", "1/3", 0.4112], ["C", "1c", "2/3", "1/3", 0.9164], ["Te", "1a", 0, 0, 0.6627], ["Te", "1b", "1/3", "2/3", 0.1596]], "relaxed_in": "r²SCAN", "starting_structure": "a calculated one from the Open Quantum Materials Database"}, "values": {"plasma_frequency_eV": 3.32, "rms_fermi_velocity_1e5_m_per_s": 6.27, "resistivity_times_mean_free_path_1e-16_ohm_m2": 28.8, "lowest_plasma_frequency_eV": 2.91, "highest_plasma_frequency_eV": 3.51, "resistivity_times_mean_free_path_along_best_axis_1e-16_ohm_m2": 25.3, "resistivity_times_mean_free_path_along_worst_axis_1e-16_ohm_m2": 40.2}, "ground_state": {"method": "r²SCAN", "program": "dft", "energy_above_hull_meV_per_atom": 32, "magnetic_order": "none"}, "notes_on_the_results": {"notes": ["The plasma frequency is 3.51 eV in the ab plane and 2.91 along c, with a root mean square of 3.32. On their own k-mesh, these sums have 0.19 states per eV and atom at the Fermi level.", "The resistivity times λ is 25.3 × 10⁻¹⁶ Ω m² in the ab plane and 40.2 along c, with a harmonic mean of 28.8."]}, "run_times": {"this_property": ["r²SCAN single point with band energies (8 atoms, 363 k-points, bands at 77 k-points): 18 s on 4 vCPUs (AMD EPYC).", "r²SCAN single point with band energies, 9 runs (8 atoms, 363 k-points): from 12 s (bands at 180 k-points) to 45 s (bands at 1,683 k-points) on 16 vCPUs (AMD EPYC), summing to 3.6 min.", "BoltzTraP2, band interpolation and Boltzmann transport, 4 runs (8 atoms): from 7 s (7 bands, 180 irreducible k-points) to 13 s (9 bands, 1,192 irreducible k-points) on 4 vCPUs (AMD EPYC), summing to 35 s.", "BoltzTraP2, band interpolation and Boltzmann transport (8 atoms, 9 bands, 3,366 irreducible k-points): 48 s on 32 vCPUs (AMD EPYC).", "Together these used 86 vCPU-minutes."]}}